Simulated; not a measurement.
{"formula": "Li2MnCl4", "space_group": "Imma", "property": "altermagnetism and spin splitting", "method": {"name": "r²SCAN+U (U = 1.7 eV on Mn)", "program": "dft", "known_error": "Its classing of a given order agreed with a second analysis for all 137 antiferromagnets in our tests, so it is as sure as the calculated order and structure."}, "notes": ["The remaining notes are on the crystal's structure and ground state.", "In our tests on five chlorides and bromides, the gap in r²SCAN with a U was up to 1.5 eV too narrow.", "r²SCAN+U can choose the wrong magnetic order, or give one to a crystal that really has none."], "values": {"is_altermagnet": false, "largest_spin_moment_within_a_sphere_μB": 4.49, "best_other_order_less_best_altermagnet_meV_per_magnetic_atom": -1.4}, "structure": {"cell": {"a": 7.358, "b": 7.492, "c": 10.462}, "sites": [["Li", "4c", 0.25, 0.25, 0.25], ["Li", "4e", 0, 0.25, 0.6398], ["Mn", "4a", 0, 0, 0], ["Cl", "8h", 0, 0.0152, 0.2391], ["Cl", "8i", 0.2399, 0.25, 0.002]], "relaxed_in": "r²SCAN+U (U = 1.7 eV on Mn)", "starting_structure": "a calculated one from the Materials Project"}, "ground_state": {"method": "r²SCAN+U", "program": "dft", "energy_above_hull_meV_per_atom": 0, "magnetic_order": "antiferromagnetic"}, "notes_on_the_results": {"notes": ["In the calculated order, spins are parallel out to 3.75 Å, and opposed in all of the Mn–Mn pairs at 6.40 Å and in none at 7.36 Å. The real crystal's pattern can be another.", "It isn't an altermagnet, since a translation takes one spin's atoms to the other's, which makes the two spins' bands the same at every k-point. Of the orders that were searched, the best altermagnet lies 1.4 meV per Mn higher. That compares the best order of each sort on the structure and k-points of the search's rougher runs, and so leaves out what each gains by relaxing."]}}